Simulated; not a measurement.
{"formula": "Zr2AgGa2", "space_group": "C2/m", "property": "Bader charges", "method": {"name": "r²SCAN, with Bader's analysis of the density", "program": "our DFT code", "known_error": "In our tests on over 100 crystals, our DFT code's and VASP's mean charges of an element differed by 0.01 e in the median, and by about 0.3 e at most, in perchlorates, where our DFT code's match a calculation with all the electrons."}, "notes": ["Sites are numbered by element in the order of the structure's list, and are given only where an element's atoms differ by 0.05 e or more.", "A Bader charge is not an oxidation state: in a salt it's usually smaller, and in an alloy it also counts how the atoms share the space.", "Our own script averages the atoms' charges, and gives any maximum of the density on a bond between two like atoms of a non-metal or metalloid to those atoms.", "Electrons between the atoms, as in an electride, count as an atom's unless the density has a maximum there."], "structure": {"cell": {"a": 10.451, "b": 4.134, "c": 9.774, "beta": 117.29}, "sites": [["Zr", "4i", 0.0081, 0, 0.1854], ["Zr", "4i", 0.1837, 0, 0.5948], ["Ag", "4i", 0.2828, 0, 0.1458], ["Ga", "4i", 0.3689, 0, 0.9281], ["Ga", "4i", 0.4693, 0, 0.6122]], "relaxed_in": "r²SCAN", "starting_structure": "a calculated one from the Alexandria database"}, "values": {"mean_charges_e": {"Zr": 1.38, "Ag": -0.9, "Ga": -0.93}, "charges_of_unlike_sites_e": {"Zr1": 1.44, "Zr2": 1.32, "Ga1": -0.55, "Ga2": -1.32}, "mean_basin_volumes_Å3": {"Zr": 16.7, "Ag": 20.7, "Ga": 19.9}}, "ground_state": {"method": "r²SCAN", "program": "our DFT code", "energy_above_hull_meV_per_atom": 96, "magnetic_order": "none"}, "run_times": {"this_property": ["Our DFT code, r²SCAN single point with Bader charges (10 atoms, 480 k-points): 18 s on 16 vCPUs (Intel Xeon)."]}}